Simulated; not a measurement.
{"formula": "NH4Sb4F13", "space_group": "I-4", "property": "band gap", "method": {"name": "HSE06, without phonons or spin–orbit coupling, but for the values that name the coupling", "program": "dft", "known_error": "In our tests on crystals of molecules or rare-gas atoms, HSE06's gap was 2 to 4.6 eV narrower than our G₀W₀'s and 3.8 narrower than one measured band gap, though 0.3 above one edge of absorption."}, "notes": ["HSE06's band edges were sought on its k-mesh, at points where the ground state's bands lie at or near their edges, and where its own levels pointed to a narrower gap. So a place that symmetry doesn't fix is usually taken from those bands, and is only rough.", "The change that spin–orbit coupling makes to the gap is from HSE06 made self-consistent with it.", "Coordinates of k are in the reciprocal axes of the conventional cell."], "structure": {"cell": {"a": 9.541, "c": 6.489}, "sites": [["N", "2a", 0, 0, 0], ["H", "8g", 0.0362, 0.0787, 0.0926], ["Sb", "8g", 0.0234, 0.7012, 0.497], ["F", "2c", 0, 0.5, 0.25], ["F", "8g", 0.0833, 0.6327, 0.9044], ["F", "8g", 0.0728, 0.1502, 0.6554], ["F", "8g", 0.0961, 0.2316, 0.2725]], "relaxed_in": "r²SCAN", "starting_structure": "a calculated one from the Open Quantum Materials Database"}, "values": {"band_gap_eV": 6.07, "gap_type": "indirect", "valence_top_at": "Γ", "conduction_bottom_at": "near k = (0, 0, 0.6)", "least_direct_gap_eV": 6.3, "least_direct_gap_at": "near k = (0, 0, 0.47)", "band_gap_with_spin_orbit_eV": 6.02, "least_direct_gap_with_spin_orbit_eV": 6.25}, "ground_state": {"method": "r²SCAN", "program": "dft", "energy_above_hull_meV_per_atom": 0, "band_gap_eV": 5.23, "band_gap_with_spin_orbit_eV": 5.18, "magnetic_order": "none"}, "run_times": {"this_property": ["HSE06 single point with band energies, 2 runs (22 atoms, 3×3×3 k-mesh): 11 s (bands at 2 k-points) and 41 s (bands at 6 k-points) on 16 vCPUs.", "HSE06+SOC single point with band energies (22 atoms, 3×3×3 k-mesh, bands at 2 k-points): 4.2 min on 32 vCPUs (Intel Xeon).", "Together these used 2.5 vCPU-hours."]}}